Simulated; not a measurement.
{"formula": "Na4U3MoN8", "space_group": "R-3m", "property": "effective masses", "method": {"name": "r²SCAN without spin–orbit coupling or phonons, as the bare bands' conductivity masses, averaged over each edge's carriers at 300 K", "program": "The DFT code and BoltzTraP2 26.3.1"}, "notes": ["A carrier's mass is the harmonic mean over directions.", "The distance to the next band is the least at one k-point, among the states within 0.1 eV of the edge.", "The masses are averaged over magnetic domains.", "The moments are held in their order, which a real crystal may have lost at 300 K. Another order, even of nearly the same energy, can halve or double a heavy mass.", "Values are capped at 50 mₑ. A heavier mass is only rough, and the interpolation's noise can make it far too light.", "The calculated cell is nearly 16 copies of a smaller one. That folds the bands, so the next band can be the same one, brought from another wavevector.", "In reality an actinide's 5f bands are much changed by spin–orbit coupling and by correlation, which are left out, so the figures for any edge that is made of them are only a rough guide.", "The remaining notes are on the crystal's structure and ground state.", "A partly filled 5f shell has several states in r²SCAN, and a calculation can end in one that is up to 0.1 eV per atom above the lowest, with another gap and another ranking of the magnetic orders. In our tests against measurement, r²SCAN bound U₂N₃ too strongly, by 0.12 to 0.15 eV per atom, though it had UN's formation energy right.", "The ground state's moments on uranium are the spins alone, without the orbital moments that spin–orbit coupling brings. The real moments on uranium, and their order, may be quite different, or they may vanish.", "r²SCAN puts the filled 5f levels of uranium too high and the empty ones too low, so the real gap may be much wider than r²SCAN's.", "The ground state's band edges weren't searched for again with spin–orbit coupling, so its gap with that may be too wide. The ground state's two gaps alone don't show whether spin–orbit coupling has inverted the bands.", "With spin–orbit coupling a gap in r²SCAN is usually too narrow, unless the bands are inverted, so it needn't be nearer the real one than the gap without.", "r²SCAN can choose the wrong magnetic order, or give one to a crystal that really has none."], "caution": "Some of these results are doubtful; see the notes after them.", "values": {"electron_mass_mₑ": 3.9, "electron_masses_by_direction_mₑ": {"in the ab plane": 2.6, "along c": "over 50"}, "electron_density_of_states_mass_mₑ": 5.5, "effective_density_of_conduction_states_at_300_K_per_cm3": 3.2e+20, "distance_to_the_next_conduction_band_of_its_spin_eV": 0.02, "hole_mass_mₑ": 17, "hole_masses_by_direction_mₑ": {"in the ab plane": 16, "along c": 20}, "hole_density_of_states_mass_mₑ": 11, "effective_density_of_valence_states_at_300_K_per_cm3": 8.6e+20, "distance_to_the_next_valence_band_of_its_spin_eV": 0.01}, "structure": {"cell": {"a": 6.795, "c": 16.838}, "sites": [["Na", "3a", 0, 0, 0], ["Na", "9e", 0.5, 0, 0], ["U", "9d", 0.5, 0, 0.5], ["Mo", "3b", 0, 0, 0.5], ["N", "6c", 0, 0, 0.2301], ["N", "18h", 0.1636, 0.8364, 0.1045]], "relaxed_in": "r²SCAN", "starting_structure": "a calculated one from the Alexandria database"}, "ground_state": {"method": "r²SCAN", "program": "dft", "energy_above_hull_meV_per_atom": 69, "magnetic_order": "antiferromagnetic", "kind_of_order_is_decided_in_this_method": false}, "notes_on_the_results": {"notes": ["Spin–orbit coupling, which is left out, takes much of r²SCAN's gap, so the real masses may be far from these, and even several times lighter.", "Electrons: 2.59 mₑ in the ab plane and 430 along c, with a harmonic mean of 3.88. Their density-of-states mass, with all bands and valleys, is 5.51 mₑ. At the edge's own wavevector, the next band of its spin lies 0.16 eV higher. Among the states within 0.1 eV of the edge, that vertical distance falls to about 0.02 eV.", "The gap of these bands, 0.32 eV, is well under HSE06's, 1.49, but HSE06 can overstate the gaps of such compounds, so either may be the nearer.", "The real crystal may be a metal, without these band edges.", "The remaining notes are on the crystal's structure and ground state.", "The magnetic order is undecided, since the states that were compared may fill their orbitals differently.", "In its magnetic order, a distortion strains the crystal by up to 0.8% and shifts atoms by up to 0.04 Å, which is averaged out in the structure that is given."], "on_the_method": {"known_error": "We have no test on magnets or on bands as narrow as its electrons' and holes', whose masses depend strongly on the functional, and whose real carriers often hop as small polarons."}}, "run_times": {"this_property": ["r²SCAN single point with band energies, 8 runs (64 atoms, 64 k-points, spin-polarised): from 78 s (bands at 23 k-points) to 13 min (bands at 160 k-points) on 16 vCPUs, summing to 45 min.", "BoltzTraP2, band interpolation and Boltzmann transport (64 atoms, 42 bands, 266 irreducible k-points): 7 s on 4 vCPUs (AMD EPYC).", "Together these used 12 vCPU-hours."]}}